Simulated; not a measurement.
{"film": "borophosphosilicate glass with three B and two P to 14 Si", "guest": "Sb", "charge": "+1", "method": "Plane-wave PAW DFT in our DFT code, at Γ, in fixed periodic cells with one added atom of the guest. Many starts were proposed by a learned potential, and r²SCAN found every structure here, with a cutoff of 330 eV, coarse grids and a held total spin. Energies are single points at those structures, with a free spin and the program's search for lower electronic states, in r²SCAN, r²SCAN+rVV10 and PBEsol at 570 eV, and in HSE06 and DD-PBE0 at 510 eV. (The cutoffs are smooth, and the program's warnings quote their upper ends, 10% higher.) Another method may prefer another site, spin or path than r²SCAN's. DD-PBE0 is PBE0 with 1/ε∞ of exact exchange, here 0.46. A full shell with a wide gap was tested for a magnetic state only in r²SCAN. There is no spin–orbit coupling, and no thermal or zero-point term. A cell's highest filled and lowest empty Kohn–Sham levels are given where they lie at the guest, shifted for its images, which can put them outside the gap.", "cells": "The film is modelled by 5 periodic cells, with no surface, which were chosen from 12 for a low energy and a wide gap. Each was built from chosen groups, with no dangling bond, by Wooten, Winer and Weaire's bond switching on our own rough springs, at a chosen 2.18 g/cm³, so its chemistry is assumed, and a deposited film has more defects. The learned potential PET-MAD-S 1.6 then relaxed each, with or without a brief anneal, and kept whichever of 40 or more local disturbances lowered it, and r²SCAN+rVV10 relaxed it to zero stress. This record uses 2 of them.", "check_against_measurements": "This film and charge haven't been checked. In the method's main check, which it missed, singly charged ions' barriers in SiO₂ and As₂Se₃ were about a quarter too low. Six looser comparisons were from 56% too low to 31% too high, and four disputed or doubtful measurements were missed by factors of 2 to 9.", "known_errors": "Cells' barriers scatter by a median 21% of their mean. A missed chain leaves a barrier too high, and a missed site too low. Searched twice as hard from another seed, 11 barriers under 2.8 eV moved by a mean of 7% (37% at worst). Higher ones are usually too high: 11 moved by a mean of 12% (39% at worst), mostly downwards. The RPA, at r²SCAN's structures, differed from 113 full shells' barriers by a mean of 4%, and VASP's r²SCAN from 14 barriers by 1%. In cells four times as large, 9 barriers at charge +1 moved by a mean of 1.4%, and 3 other saddles weren't found again. Real films have rarer and deeper traps, and other defects, than a few small cells do.", "film_alone": {"atoms_in_a_cell": {"Si": 28, "B": 6, "P": 4, "O": 75}, "density_g_per_cm3": 2.26, "r²SCAN_permittivity_at_Γ_as_a_median_of_three_cells": {"static": 3.95, "optical": 2.19}, "gap_at_Γ_eV": {"r²SCAN": 5.89, "r²SCAN+rVV10": 5.76, "PBEsol": 5.25, "HSE06": 7.01, "DD-PBE0": 9.91}}, "definitions": "A cell's barrier is the highest top on the lowest chain of hops found that takes the guest from its lowest site to a site at least 10 Å away, and counts from the lowest site. The search, in r²SCAN, pulled the guest from the low sites in many directions, ran elastic bands between some of them, converged the saddles that mattered, and relaxed to both sides of each. The other methods were run only at the first site and r²SCAN's one or two highest tops, so they can miss their own highest. It's that atom's own barrier, with no field and no other defect. The charge is the whole cell's, and the barrier has no correction for its images. The film's strain energy is that of its atoms as they stand, with the guest taken away, over the untouched film. Its lasting change compares the last site with the first, each emptied and relaxed. Two of the film's atoms count as bonded up to 0.33 Å over their covalent radii's sum, unless both are Si, Ge, B or P and they share two or more N, O or C neighbours. A bond is listed as broken or made only if their distance also changes by over 0.5 Å, and a metal's contacts with metals, Si or Ge aren't listed.", "this_charge's_mean_energy_over_the_stablest_at_mid-gap_eV": {"r²SCAN": 0.0, "HSE06": 0.0}, "mean_barrier_eV": {"r²SCAN": 2.67, "r²SCAN+rVV10": 2.64, "PBEsol": 2.5, "HSE06": 2.75, "DD-PBE0": 2.75}, "methods_spread_percent_of_r²SCAN's": 9, "methods_agree_on_the_cells'_order": true, "rates": {"about": "log₁₀ of the rate a second of such a move, from each method's mean barrier, with an assumed prefactor of 10¹³ a second, no field, and the film and the charge unchanged. An error of 0.2 eV is 1.5 powers of ten at 400 °C.", "100 °C": {"r²SCAN": -23.1, "r²SCAN+rVV10": -22.7, "PBEsol": -20.8, "HSE06": -24.1, "DD-PBE0": -24.1, "r²SCAN's_slowest_and_fastest_cells": [-33.5, -12.7]}, "400 °C": {"r²SCAN": -7.0, "r²SCAN+rVV10": -6.8, "PBEsol": -5.7, "HSE06": -7.6, "DD-PBE0": -7.6, "r²SCAN's_slowest_and_fastest_cells": [-12.8, -1.3]}}, "by_cell": {"cell 1": {"search": "156 pulls and 7 bands met 59 sites and 11 converged saddles, in 8,322 force calls, of which the last 3,854 gained little or nothing.", "barrier_eV": {"r²SCAN": 1.9, "r²SCAN+rVV10": 1.87, "PBEsol": 1.76, "HSE06": 2.03, "DD-PBE0": 2.06}, "r²SCAN": {"lowest_site": {"film's_bonds_changed": {"broken": {"Si–O": 1}, "made": {"Si–O": 1}}, "neighbours_Å": "O 2.28, O 2.34", "guest's_Bader_charge_e": 0.82, "cell's_moment_μB": 2.0, "guest's_Hirshfeld_moment_μB": 1.59, "highest_filled_level": {"over_the_film's_valence_edge_eV": 1.52, "share_on_the_guest": 0.72}, "lowest_empty_level": {"over_the_film's_valence_edge_eV": 3.45, "share_on_the_guest": 0.68}, "film's_strain_energy_eV": 0.8, "atoms_within_3.6_Å_of_the_guest_xyz": "O 1.30 1.78 -0.57; O -0.74 -2.20 0.29; O 1.96 1.79 1.84; O -2.30 -1.28 -1.89; O -0.37 -0.09 -3.23; P 1.87 2.61 0.53; P 0.23 -3.27 -0.08; O 1.65 -2.91 0.40; O -3.33 -0.56 0.53"}, "highest_top": {"distance_from_the_lowest_site_Å": 12.0, "film's_bonds_changed_since_then": {"broken": {"Si–O": 1}, "made": {"Si–O": 1}}, "neighbours_Å": "O 2.35, O 2.64", "guest's_Bader_charge_e": 0.83, "cell's_moment_μB": 2.0, "guest's_Hirshfeld_moment_μB": 1.52, "highest_filled_level": {"over_the_film's_valence_edge_eV": 1.28, "share_on_the_guest": 0.66}, "lowest_empty_level": {"over_the_film's_valence_edge_eV": 2.88, "share_on_the_guest": 0.7}, "film's_strain_energy_eV": 0.71, "atoms_within_3.6_Å_of_the_guest_xyz": "O 2.20 -0.37 0.73; O -2.31 -1.28 0.00; O -0.51 -2.69 0.99; O 2.35 0.15 -1.75; O -1.90 2.33 -0.08; Si 3.16 0.40 -0.36; O -0.98 -0.59 3.13; O -2.97 0.43 -1.46; Si -1.87 -2.85 0.15; Si 2.36 -1.08 2.24; B -3.31 -0.60 -0.66; O -1.18 2.08 -2.54; Si -2.44 1.96 -1.55; O 1.38 -0.28 3.22; O -0.76 2.60 2.31; O -2.76 1.00 2.02; Si -2.15 2.41 1.52"}, "hops": [{"top_eV": 1.08, "top_is": "the highest point of a pull or a band, as no saddle converged", "neighbours_at_the_top_Å": "O 2.10", "next_site_eV": 0.31, "neighbours_there_Å": "O 2.12", "guest_moves_Å": 1.0, "film's_largest_move_Å": 1.4}, {"top_eV": 1.82, "neighbours_at_the_top_Å": "O 2.08", "next_site_eV": 0.27, "neighbours_there_Å": "O 2.13", "guest_moves_Å": 6.7, "film's_largest_move_Å": 0.4, "lesser_sites_passed": 1}, {"top_eV": 1.15, "neighbours_at_the_top_Å": "O 2.12", "next_site_eV": 0.04, "neighbours_there_Å": "O 2.12", "guest_moves_Å": 0.1, "film's_largest_move_Å": 2.2}, {"top_eV": 1.9, "neighbours_at_the_top_Å": "O 2.35, O 2.64", "next_site_eV": 1.65, "neighbours_there_Å": "O 2.44, O 2.45", "guest_moves_Å": 5.0, "film's_largest_move_Å": 1.2, "lesser_sites_passed": 1}], "film's_bonds_changed_at_the_end": {"broken": {"Si–O": 1}, "made": {"Si–O": 1}}, "lasting_change_in_the_film_eV": -0.3}}, "cell 2": {"search": "6 paths that a learned potential proposed, 661 pulls (25 of them drawing together atoms of the film that had lost a bond) and 20 bands met 176 sites and 65 converged saddles, in 36,280 force calls, of which the last 14,779 gained little or nothing.", "barrier_eV": {"r²SCAN": 3.44, "r²SCAN+rVV10": 3.41, "PBEsol": 3.24, "HSE06": 3.47, "DD-PBE0": 3.44}, "r²SCAN": {"lowest_site": {"film's_bonds_changed": {"broken": {"P–O": 1}}, "neighbours_Å": "O 1.94, O 1.95, O 2.08", "guest's_Bader_charge_e": 2.08, "cell's_moment_μB": 0, "highest_filled_level": {"over_the_film's_valence_edge_eV": 0.21, "share_on_the_guest": 0.04}, "lowest_empty_level": {"over_the_film's_valence_edge_eV": 3.88, "share_on_the_guest": 0.56}, "film's_strain_energy_eV": 6.83, "atoms_within_3.6_Å_of_the_guest_xyz": "O 1.37 0.46 -1.29; O -0.98 1.64 -0.37; O -0.90 -1.17 -1.46; O -2.69 -1.02 1.21; P -0.26 -2.06 -2.53; Si 2.07 -0.22 -2.55; P -0.79 3.08 -1.12; O 1.21 -1.67 -2.77; O -1.15 0.70 3.22; O 0.19 -1.54 3.17; O 0.83 3.15 -1.38"}, "highest_top": {"distance_from_the_lowest_site_Å": 5.8, "film's_bonds_changed_since_then": {"made": {"P–O": 1}}, "neighbours_Å": "O 2.30, O 2.35", "guest's_Bader_charge_e": 0.81, "cell's_moment_μB": 0.0, "guest's_Hirshfeld_moment_μB": 0.09, "highest_filled_level": {"over_the_film's_valence_edge_eV": 1.75, "share_on_the_guest": 0.6}, "lowest_empty_level": {"over_the_film's_valence_edge_eV": 3.14, "share_on_the_guest": 0.56}, "film's_strain_energy_eV": 1.14, "atoms_within_3.6_Å_of_the_guest_xyz": "O -1.58 1.20 1.17; O -0.85 -1.10 1.90; O 2.09 -1.90 -0.25; O 0.21 -1.94 -2.17; O -1.43 2.27 -1.18; Si -1.41 2.66 0.38; Si -1.95 0.08 2.34; O -0.23 -3.07 0.15; Si 0.90 -2.81 -0.99; O 2.13 2.32 -0.53; Si -1.27 -2.64 1.28; O 0.04 3.23 0.76; Si 1.62 2.88 0.87; O 2.55 0.56 -2.31; O 1.93 1.98 2.18"}, "hops": [{"top_eV": 2.12, "neighbours_at_the_top_Å": "O 1.83, O 2.12, O 2.19", "next_site_eV": 1.12, "neighbours_there_Å": "O 1.89, O 2.14, O 2.27, P 2.77", "guest_moves_Å": 0.8, "film's_largest_move_Å": 1.6, "lesser_sites_passed": 1}, {"top_eV": 2.32, "neighbours_at_the_top_Å": "O 1.91, O 2.19, P 2.48", "next_site_eV": 0.8, "neighbours_there_Å": "O 2.08, O 2.08, Si 2.79", "guest_moves_Å": 1.5, "film's_largest_move_Å": 2.2}, {"top_eV": 1.23, "neighbours_at_the_top_Å": "O 2.06, O 2.08, Si 2.82", "next_site_eV": 0.89, "neighbours_there_Å": "O 2.14, O 2.20", "guest_moves_Å": 1.4, "film's_largest_move_Å": 1.6, "lesser_sites_passed": 1}, {"top_eV": 3.14, "neighbours_at_the_top_Å": "O 2.05, O 2.31", "next_site_eV": 1.92, "neighbours_there_Å": "O 2.13, O 2.31, O 2.57", "guest_moves_Å": 4.2, "film's_largest_move_Å": 0.7, "lesser_sites_passed": 1}, {"top_eV": 3.44, "neighbours_at_the_top_Å": "O 2.30, O 2.35", "next_site_eV": 2.33, "neighbours_there_Å": "O 2.23, O 2.40, O 2.49", "guest_moves_Å": 4.1, "film's_largest_move_Å": 0.4, "lesser_sites_passed": 2}, {"top_eV": 2.73, "neighbours_at_the_top_Å": "O 2.39, O 2.52", "next_site_eV": 2.49, "neighbours_there_Å": "O 2.42, O 2.49, O 2.50", "guest_moves_Å": 4.0, "film's_largest_move_Å": 0.5}], "film's_bonds_changed_at_the_end": {"made": {"P–O": 1}}, "lasting_change_in_the_film_eV": -0.11}}}, "run_times": ["further relaxations at one charge, in r²SCAN at the searches' cutoff, in our DFT code, 2 runs (114 atoms): 128 to 226 s each on one H100.", "a stretch of the search for hops, in r²SCAN at the searches' cutoff, in our DFT code, 4 runs (114 atoms): 418 to 1,880 s each on one H100.", "single points in r²SCAN, with the search for lower states, in our DFT code, 8 runs (113 to 114 atoms): 57 to 1,220 s each on 8 vCPUs (AMD EPYC 9755).", "single points in r²SCAN, then r²SCAN+rVV10, then PBEsol, with the search for lower states, in our DFT code, 5 runs (114 atoms): 118 to 428 s each on 8 vCPUs (AMD EPYC 9755).", "single points in HSE06, then DD-PBE0, with the search for lower states, in our DFT code, 5 runs (114 atoms): 28 to 34 s each on one H100.", "relaxations of the film with the guest taken out, in r²SCAN at the searches' cutoff, in our DFT code, 2 runs (113 atoms): 362 to 392 s each on 4 vCPUs (AMD EPYC 9755).", "searches for saddles and their ends with a learned potential, and not DFT, 2 runs (114 atoms): 371 to 481 s each on one shared H100.", "saddles from proposed paths, in r²SCAN at the searches' cutoff, in our DFT code (114 atoms): 290 s on one H100.", "a stretch of the search for hops, in r²SCAN at the searches' cutoff, in our DFT code (114 atoms): 7,580 s on 16 vCPUs (AMD EPYC 9755).", "bands that could complete a lower chain, in r²SCAN at the searches' cutoff, in our DFT code (114 atoms): 54 s on one H100."]}